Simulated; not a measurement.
{"formula": "CrAlSi", "space_group": "Fdd2", "property": "magnetocrystalline anisotropy and orbital moments", "method": {"name": "r²SCAN with spin–orbit coupling, in the projected form, by second variation, summed by tetrahedra, without the spins' canting", "program": "dft", "known_error": "On 20 ferromagnetic metals in our tests, given their measured structures and orders, it had the measured easy direction for 16 and the anisotropy constant within a factor of two for 10, but another order can reverse its sign. r²SCAN has no unique form for spins that can tilt. On 60 random magnets with small cells, in the DFT code but with smearing, older PAW data and coarser k-meshes, the spin–orbit part in its multicollinear form, which we trust less, differed from the projected form's by a median of 21%, and had the other sign for 6."}, "notes": ["The anisotropy field is 2K/M, the magnetic hardness is √(K/μ₀M²), and the bound on the energy product is for a coercivity as large as that field.", "The anisotropy is for 0 K, and includes the dipolar energy. We haven't tested the orbital moments against measurements.", "The remaining notes are on the crystal's structure and ground state.", "r²SCAN puts the magnetic metals Cr, Fe and Co too low in energy beside many of their compounds, so one that has been made can seem unstable, most of all where that element is among its competing phases.", "r²SCAN can give a metal moments that are too large, or that the real one lacks, and can choose the wrong order."], "structure": {"cell": {"a": 4.58, "b": 8.453, "c": 7.88}, "sites": [["Cr", "8a", 0, 0, 0], ["Al", "8a", 0, 0, 0.3338], ["Si", "8a", 0, 0, 0.6722]], "relaxed_in": "r²SCAN", "starting_structure": "a calculated one from the Alexandria database"}, "values": {"anisotropy_constant_MJ_per_m3": 0.17, "anisotropy_energy_meV_per_magnetic_atom": 0.04, "easy_axis": "c", "hard_axis": "b", "direction_is_clear_of_the_k_point_error": true, "anisotropy_field_T": 1.4, "magnetic_hardness_parameter": 1.5, "bound_on_the_energy_product_kJ_per_m3": 19, "spin_magnetisation_T": 0.31, "orbital_moments_μB": {"spins along c": {"Cr": 0.015}, "spins along a": {"Cr": 0.015}}}, "ground_state": {"method": "r²SCAN", "program": "dft", "energy_above_hull_meV_per_atom": 63, "magnetic_order": "ferromagnetic"}, "notes_on_the_results": {"notes": ["Spin–orbit coupling is added to the collinear state by second variation. In r²SCAN the spin moments within atomic spheres are Cr 1.14, Al −0.05, Si −0.09 μB.", "The easiest direction is c. Spins along a cost 0.0399 meV per magnetic atom more, and along b, the hardest, 0.0443. The barrier between the first two is K = 0.167 MJ/m³, to within about 0.030 from the k-points and how they are summed.", "In meV per magnetic atom, the energy along a less that along c is made of +0.0386 from spin–orbit coupling in second variation with smearing, −0.0007 from removing the smearing and +0.0020 from the dipolar fields between the atoms (without a sample's shape). Half the change in each element's spin–orbit energy is Cr +0.0380, Al +0.0001, Si −0.0006. That splits what two elements cause together equally between them, and would add up to the first part if second order were exact.", "Orbital moments are means over a site's atoms, projected on orthogonalised (Löwdin) atomic orbitals, in second variation, and positive where parallel to the atom's spin.", "The dipolar part is summed over the spin density of the run without spin–orbit coupling. It leaves out each atom's field on itself, taking an atom to be all the points that lie nearest to it. With touching spheres as the atoms, it would be +0.0017 meV per magnetic atom, in place of +0.0020.", "In its projected form, r²SCAN sees the spin density only along the direction that is being tested, so a tilt of the spins away from that direction has no exchange field. Symmetry lets the spins cant when they lie along some of these directions. The projected form leaves out the energy of that canting, which can exceed the whole anisotropy, and reverse its sign.", "The finest k-mesh has 4,096 points. The directions' energies are summed on it by tetrahedra, which have no smearing but converge more slowly with the k-mesh. The density, the spin and orbital moments and the elements' shares have a Gaussian smearing of 0.1 eV. The PAW data and the cutoff, of 528 eV, are the defaults of the DFT code."]}, "run_times": {"this_property": ["r²SCAN single point (6 atoms, 8×8×8 k-mesh, spin-polarised): 14 s on 4 vCPUs (Intel Xeon).", "NumPy and SciPy, dipolar sum over the spin density: 2 s on 4 vCPUs (Intel Xeon).", "r²SCAN single point with force-theorem magnetic anisotropy, continued from the converged state (6 atoms, 8×8×8 k-mesh, 16×16×16 k-mesh for the non-self-consistent bands, spin-polarised): 1.8 min on 4 vCPUs (Intel Xeon).", "Together these used 8.3 vCPU-minutes."]}}